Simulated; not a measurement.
{"formula": "Sb1.25Cr0.75S3", "space_group": "P1", "property": "random alloy", "of": {"alloy": "(Sb1-xCrx)2S3", "x": 0.375}, "method": {"name": "r²SCAN+rVV10 on a special quasirandom cell of 60 atoms, at 0 K and without the entropy of mixing", "program": "The DFT code, and icet 4.0 for the arrangement", "known_error": "We have no test on such alloys, and in our tests on eight alloys of two metals, the mixing energy missed the measured or fitted one by 17 meV per atom on average, and by 48 in Cu–Au."}, "notes": ["In our tests on metals, r²SCAN made strong magnets' moments 14% too large on average, and gave moments to many that have no magnetic order, which can also shift a mixing energy.", "Without a U, r²SCAN's gap in a compound with moments on an open d shell can be several times too narrow, or missing.", "Cr could take 8 kinds of site, and which it prefers wasn't sought."], "caution": "Some of these results are doubtful; see the notes after them.", "structure": {"cell": {"a": 3.722, "b": 9.267, "c": 12.875, "alpha": 90, "beta": 90, "gamma": 90}, "sites": [[{"Sb": 0.625, "Cr": 0.375}, "1a", 0, 0, 0], [{"Sb": 0.625, "Cr": 0.375}, "1a", 0, 0.1419, 0.4112], [{"Sb": 0.625, "Cr": 0.375}, "1a", 0.25, 0.1752, 0.6873], [{"Sb": 0.625, "Cr": 0.375}, "1a", 0.25, 0.6419, 0.1873], [{"Sb": 0.625, "Cr": 0.375}, "1a", 0.5, 0.6752, 0.9112], [{"Sb": 0.625, "Cr": 0.375}, "1a", 0.5, 0.817, 0.5], [{"Sb": 0.625, "Cr": 0.375}, "1a", 0.75, 0.317, 0.0985], [{"Sb": 0.625, "Cr": 0.375}, "1a", 0.75, 0.5, 0.5985], ["S", "1a", 0, 0.6753, 0.4224], ["S", "1a", 0.125, 0.0035, 0.5783], ["S", "1a", 0.125, 0.1753, 0.1761], ["S", "1a", 0.125, 0.5035, 0.0203], ["S", "1a", 0.25, 0.3135, 0.5203], ["S", "1a", 0.25, 0.6417, 0.6761], ["S", "1a", 0.375, 0.1417, 0.9224], ["S", "1a", 0.5, 0.9815, 0.349], ["S", "1a", 0.625, 0.8135, 0.0783], ["S", "1a", 0.75, 0.4815, 0.2496], ["S", "1a", 0.875, 0.3356, 0.7496], ["S", "1a", 0.875, 0.8356, 0.849]], "relaxed_in": "r²SCAN+rVV10", "starting_structure": "one between the relaxed Sb2S3 and Cr2S3, both begun in the structure of Sb2S3, which is a measured one from the Crystallography Open Database"}, "values": {"mixing_energy_meV_per_atom": 37.8, "interaction_parameter_eV_per_shared_site": 0.403, "formation_energy_eV_per_atom": -0.497, "net_spin_moment_μB_per_atom": 0.45, "mean_sizes_of_spin_moments_in_atomic_spheres_μB": {"Cr": 2.84, "S": 0.06}, "density_g_per_cm3": 4.3, "volume_Å3_per_atom": 22.2, "volume_above_vegards_law_percent": -1.7}, "ground_state": {"method": "r²SCAN+rVV10", "program": "dft", "energy_above_hull_meV_per_atom": 117}, "notes_on_the_results": {"notes": ["The cell didn't keep the structure that is given, since its atoms moved up to 1.1 Å from their sites, so its values are those of a distorted form.", "The cell has no gap in r²SCAN+rVV10, so HSE06 wasn't run.", "Cr2S3 relaxes far from this structure, into space group Pmc2_1, and the mixing energy and Vegard's law are taken from that form.", "Among measured and predicted phases the hull is of CrSbS3 (Pnma) and Sb2S3 (Pnma), and lies 79 meV per atom below those end members.", "The mixing energy takes the end members on the cell's own k-points, and would be 37.8 meV per atom with them on their usual meshes. In our tests on small cells of metals, the k-points left errors of up to 4 meV per atom in the mixing energy.", "The cell's spins were started in the ferromagnetic order that was found for Cr2S3. No other start was tried, so a lower state may exist, and a real alloy's spins may be disordered. The mixing energy is taken from each end member's own lowest state, which for Sb2S3 has no moments.", "The structure is the supercell's average, in Sb2S3's symmetry, and the atoms lie up to 1.12 Å from its sites. A learned potential took the relaxation's first steps, and DFT finished it.", "The formation energy is relative to antiferromagnetic bcc Cr, rhombohedral Sb and orthorhombic S₈."]}, "run_times": {"this_property": ["r²SCAN+rVV10 single point, 2 runs (20 atoms): 5 s (12 k-points) and 15 s (20 k-points, spin-polarised) on 4 vCPUs (AMD EPYC).", "r²SCAN+rVV10 relaxation, 2 runs (20 atoms): 28 s (90 k-points, 5 steps) and 39 s (20 k-points, 8 steps) on 4 vCPUs.", "r²SCAN+rVV10 single point with band energies, 2 runs (20 atoms, 20 k-points): 4 s (bands at 17 k-points) and 9 s (bands at 59 k-points) on 16 vCPUs (AMD EPYC).", "r²SCAN+rVV10 single point with band energies, 2 runs (20 atoms, 20 k-points, bands at 8 k-points): 7 to 8 s each on 4 vCPUs (AMD EPYC).", "r²SCAN+rVV10+SOC single point with band energies (20 atoms, 12 k-points, bands at 13 k-points): 11 s on 16 vCPUs (AMD EPYC).", "The learned potential PET-OMat, first guess at the structure, which DFT may not use (20 atoms): 11 s on 4 vCPUs (Intel Xeon).", "r²SCAN+rVV10 single point, 4 runs (20 atoms): from 10 s (20 k-points, spin-polarised) to 24 s (32 k-points, spin-polarised, light settings) on 4 vCPUs, summing to 68 s.", "r²SCAN+rVV10 single point, 82 runs: from 4 s (20 atoms, 36 k-points, spin-polarised, light settings) to 10 min (60 atoms, 72 k-points, spin-polarised) on 16 vCPUs, summing to 29 min.", "r²SCAN+rVV10 relaxation, 21 runs (spin-polarised): from 12 s (20 atoms, 96 k-points, 2 steps) to 6.3 min (60 atoms, 32 k-points, 7 steps) on 16 vCPUs, summing to 26 min.", "r²SCAN+rVV10 single point with band energies, 8 runs (spin-polarised): from 68 s (20 atoms, 224 k-points, bands at 34 k-points) to 17 min (60 atoms, 72 k-points, bands at 115 k-points) on 16 vCPUs (Intel Xeon), summing to 56 min.", "The learned potential PET-OMat, relaxations of the shaken end members, with the choice of their supercell (60 atoms): 27 s on 4 vCPUs (Intel Xeon).", "icet and the learned potential PET-OMat, search for a special quasirandom structure, and its relaxation to start DFT from (60 atoms): 1.7 min on 4 vCPUs (Intel Xeon).", "r²SCAN+rVV10 relaxation, unconverged, 4 runs (60 atoms, 32 k-points, spin-polarised, 6 steps): 5.6 to 9.5 min each on 16 vCPUs, summing to 31 min.", "Together these used 38 vCPU-hours.", "Of these, the runs added for a random alloy's supercell (methods run: r²SCAN+rVV10, a learned potential) used 38 vCPU-hours.", "A calculation may also rest on runs that weren't added for it.", "Its runs, timed or not, include those on its pure end members."]}}